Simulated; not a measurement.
{"formula": "Nb2PtSe2S4", "space_group": "C2/m", "property": "relaxed structure and formation energy", "method": {"name": "r²SCAN+rVV10", "program": "dft", "known_error": "On layered crystals in our tests, it missed measured formation enthalpies by 0.08 eV per atom and volumes by 1.9% on average. Its competing phases and elements may have used any of our builds. Put on one zero, their energies agreed within 0.13 meV per atom in nine of ten, but about one magnetic run in fifty ended in another state."}, "notes": ["A learned potential took the relaxation's first steps, and DFT finished it. No distortion of lower symmetry was looked for, except any that an order of spins or orbitals brings, so the crystal may be unstable against one.", "The values with spin–orbit coupling rest on a further run, with no atom moved. All the others leave it out.", "The hull is built from a list of measured and predicted phases of these elements, in the same method. Most of those were relaxed by a learned potential and then loosely by DFT, which in a few left the potential's cell as it was.", "In our tests the cohesive energies of 22 transition metals missed by 0.4 eV per atom on average, and a compound carries its elements' errors in proportion.", "The states at the Fermi level are averaged over about 0.1 eV.", "A label such as S1 counts that element's sites, in the structure's order.", "The formation energy is relative to fcc Pt, bcc Nb, trigonal Se and orthorhombic S₈.", "Our list of phases has no other structure of this formula, so none was compared."], "structure": {"cell": {"a": 12.254, "b": 3.311, "c": 9.965, "beta": 115.24}, "sites": [["Pt", "2a", 0, 0, 0], ["Nb", "4i", 0.3196, 0, 0.7078], ["Se", "4i", 0.0017, 0, 0.2472], ["S", "4i", 0.2093, 0, 0.1247], ["S", "4i", 0.3322, 0, 0.4532]], "relaxed_in": "r²SCAN+rVV10", "before_relaxation": {"source": "a calculated one from the Open Quantum Materials Database", "space_group": "C2/m", "cell": {"a": 13.141, "b": 3.317, "c": 10.481, "beta": 119.33}, "sites": [["Pt", "2a", 0, 0, 0], ["Nb", "4i", 0.3222, 0, 0.7065], ["Se", "4i", 0.0047, 0, 0.2391], ["S", "4i", 0.2045, 0, 0.1348], ["S", "4i", 0.3275, 0, 0.46]]}}, "values": {"formation_energy_eV_per_atom": -0.935, "energy_above_hull_meV_per_atom": 30, "cohesive_energy_eV_per_atom": 5.09, "band_gap_eV": 0.0, "states_at_fermi_level_per_eV_per_atom": 0.14, "unenhanced_sommerfeld_coefficient_mJ_per_K2_per_mol_of_atoms": 0.34, "density_g_per_cm3": 6.06, "volume_Å3_per_atom": 20.32, "magnetic_order": "none", "formation_energy_with_spin_orbit_eV_per_atom": -0.929, "band_gap_with_spin_orbit_eV": 0.0, "states_at_fermi_level_with_spin_orbit_per_eV_per_atom": 0.14, "dimensions_of_bonding": 2, "is_polar": false, "nearest_neighbours_Å": {"Pt–S": 2.32, "Pt–Se": 2.45, "Nb–S": 2.48}, "neighbours": {"Pt": "2 S at 2.32 Å, 2 Se at 2.45 Å and 4 Nb at 3.26 Å [PtS₂Se₂ square, angles 86 to 94°]", "Nb": "5 S (2 at 2.48, 2 at 2.50 and 1 at 2.61 Å), 2 Se at 2.63 Å and 2 Pt at 3.26 Å", "Se": "1 Pt at 2.45 Å and 2 Nb at 2.63 Å", "S1": "1 Pt at 2.32 Å and 2 Nb at 2.48 Å", "S2": "3 Nb (2 at 2.50 and 1 at 2.61 Å)"}, "shortest_distances_of_other_pairs_Å": {"Pt–Pt": 3.31, "Nb–Nb": 3.31}, "lowest_mixture_of_other_formulas": [{"formula": "NbS2", "space_group": "P6_3/mmc", "share_of_atoms": 0.667, "formation_energy_eV_per_atom": -1.225, "structure_is_from": "the Materials Project"}, {"formula": "PtSe2", "space_group": "P-3m1", "share_of_atoms": 0.333, "formation_energy_eV_per_atom": -0.443, "structure_is_from": "the Materials Project"}], "energy_above_that_mixture_meV_per_atom": 30}, "notes_on_the_results": {"notes": ["Through its 2 Se and 2 S, Pt shares edges with 4 Nb. Through its 2 Se and 5 S, Nb shares faces with 2 Nb, and edges with 2 Pt and 2 Nb.", "The strongest bonds, judged by their lengths, form layers, and the shortest contact between those is S–S at 3.47 Å.", "No lower state came from starting with parallel spins.", "Its electrons could fill whole bands, but these overlap the next by at least 0.76 eV."]}, "run_times": {"relaxation_and_ground_state": ["The learned potential PET-MAD, first guess at the structure, which DFT may not use (9 atoms): 15 s on 4 vCPUs (AMD EPYC).", "r²SCAN+rVV10 single point, 2 runs (9 atoms): 11 s (225 k-points, light settings) and 14 s (54 k-points, spin-polarised) on 4 vCPUs (AMD EPYC).", "r²SCAN+rVV10 single point, 2 runs (9 atoms, 225 k-points, spin-polarised, light settings): 10 to 13 s each on 16 vCPUs (AMD EPYC).", "r²SCAN+rVV10 relaxation, 3 runs (9 atoms): from 9 s (225 k-points, 2 steps) to 23 s (225 k-points, 9 steps) on 16 vCPUs (AMD EPYC), summing to 49 s.", "r²SCAN+rVV10 single point with band energies (9 atoms, 288 k-points, bands at 346 k-points): 13 s on 16 vCPUs (AMD EPYC).", "r²SCAN+rVV10 single point with density of states (9 atoms, 108 k-points, 864-point k-mesh for the density of states): 12 s on 16 vCPUs (AMD EPYC).", "r²SCAN+rVV10+SOC single point with density of states (9 atoms, 108 k-points, 864-point k-mesh for the density of states): 27 s on 16 vCPUs (AMD EPYC).", "Together these used 36 vCPU-minutes."]}}